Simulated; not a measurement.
{"formula": "Ba4TaP4", "space_group": "P4_2/nmc", "property": "magnetic moments under pressure", "method": {"name": "r²SCAN+rVV10, from cells of slightly less and more volume with the shape and atoms relaxed, at 0 K", "program": "dft", "known_error": "In our tests of r²SCAN on three strongly magnetic metals, the net moment's fall with pressure was within 12% of the measured one in two of them, but three times too small in YFe₂, and in 29 crystals whose d ln m/d ln V was 1 or more, another meta-GGA found no magnetic order in half, and typically differed by a factor of two in the rest."}, "notes": ["The values leave out spin–orbit coupling.", "The remaining notes are on the crystal's structure and ground state.", "r²SCAN+rVV10 can give a metal moments that are too large, or that the real one lacks, and can choose the wrong order."], "values": {"log_moment_slope_with_log_volume": 1.06, "hydrostatic_bulk_modulus_GPa": 43.8}, "structure": {"origin_choice": 2, "cell": {"a": 9.214, "c": 6.798}, "sites": [["Ba", "8g", 0.25, 0.0307, 0.5772], ["Ta", "2a", 0.75, 0.25, 0.75], ["P", "8g", 0.25, 0.5338, 0.0535]], "relaxed_in": "r²SCAN+rVV10", "starting_structure": "a calculated one from the Alexandria database"}, "ground_state": {"method": "r²SCAN+rVV10", "program": "dft", "energy_above_hull_meV_per_atom": 70, "magnetic_order": "ferromagnetic"}, "notes_on_the_results": {"notes": ["With 2% less and more volume (steps of 0.02 in ln V), and the shape and atoms relaxed, in the same magnetic order, the pressure changes by +0.91 and −0.84 GPa, which is a bulk modulus of 43.8 GPa. Each 1% of volume changes a by 0.33% and c by 0.35%.", "The integral of the spin density's size, which is 0.12 μB per atom, changes by −2.37% when squeezed and by +1.85% when stretched, so d ln m/d ln V is 1.06. The net moment changes by −0.019 and +0.013 μB per formula unit."]}, "run_times": {"this_property": ["r²SCAN+rVV10 relaxation in a fixed cell, 5 runs (18 atoms, 160 k-points, spin-polarised): from 21 s (1 step) to 58 s (4 steps) on 16 vCPUs (AMD EPYC), summing to 2.9 min."]}}